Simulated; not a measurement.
{"step": "Ti(C2H4)F3* → TiF3* + C2H4*", "face": "Al₃Ti(110)", "about": "Part of a network of reactions for the thermal atomic layer deposition of Al3Ti on itself. The slab was cut from the crystal at rev-vdW-DF2's lattice (a = 3.833, c = 8.610 Å), and is 8.1 Å thick, with its lowest 57% of atoms held and Al outermost. In rev-vdW-DF2 it had the lowest surface energy of 23 endings of 9 low-index faces that aren't polar, each in its smallest cell, at chemical potentials midway between those of the film's equilibria with its two neighbouring solids. In rev-vdW-DF2's tests of this slab with Cl, CO and an adatom, a finer k-mesh than the energies' moved an energy of adsorption by up to 0.03 eV (1.9%), a wider cell (where the site was the same) by 0.007 eV (0.5%), and more held layers by 0.07 eV (4.5%), where the percentages are of those energies' mean size.", "method": "Plane-wave PAW DFT in our DFT code. rev-vdW-DF2 made the structures and vibrations, from starts that learned potentials proposed, and r²SCAN+rVV10, optB88-vdW and RPBE are single points on those structures. optB88-vdW is close kin to rev-vdW-DF2, so their agreement shows little, and RPBE has no dispersion, so it binds large fragments too weakly. A star marks what is adsorbed. Each fragment is alone in its cell on a clean face, where a film that grows is crowded and rough. Energies are electronic, with no zero-point energy unless they say so. The slab is Al66Ti18, with its lowest 48 atoms held, in a cell of 1.40 nm² by 25 Å, with a dipole correction. Its k-mesh is 2×2 shifted for structures and 3×3 shifted for energies, which are extrapolated from a Gaussian smearing of 0.2 eV. Each energy had a search for lower electronic states. rev-vdW-DF2's also tested for a magnet, and the other methods have spin only where it found one. Wavenumbers are with the slab held still, so by the reduced mass the stretch of a bond to one of its atoms is too low, by up to about half where that atom is much the lighter. Reactants and products are each at their lowest found, and apart, from runs that aren't among those timed here. Atoms count as bonded within 1.22 times the sum of their covalent radii plus 0.1 Å, and hollows of different stacking aren't told apart.", "search": "The learned potential PET-MAD began 32 scans, and refined the lowest, which it also tried at 24 other places. Another learned potential climbed from 32 copies of the lowest tops. DFT tried 1 of the lowest paths, and a lower one may exist. Moves between sites and conformers are taken to be faster than the step. One calculator jumped between all these structures, which is the likely cause of any warning on its trajectory's energy.", "known_errors": ["Against 15 barriers of small molecules on Ru, Rh, Ir and NiAl, derived from measurements (three are those of functionals that match molecular beams, one of them RPBE), the mean absolute error was 0.41 eV (46% of the mean size) in rev-vdW-DF2, 0.50 (55%) in r²SCAN+rVV10, 0.35 (39%) in optB88-vdW and 0.16 (18%) in RPBE. On average rev-vdW-DF2 put the 7 from the gas 0.56 eV (77%) too low, the 5 splittings on the surface 0.29 eV (31%) too low and the 3 recombinations 0.28 eV (22%) too high. In rev-vdW-DF2, 29 differences between them of over 0.2 eV (0.87 on average) were 58% off, and 86% had the right sign. So rev-vdW-DF2 missed our pass mark (0.2 eV and 25%, with differences under 50% off and 85% right in sign). RPBE met it. Trends between faces are barely tested. No measured case had a halogen, a precursor or a large ligand, or was on Mo or a silicide.", "In all 26 whole reactions that were checked against tabulated enthalpies (of metal halides, carbonyls and RuO₄), all four methods put the way from the gaseous precursor to the film too far uphill, by a mean 1.6 to 1.9 eV a molecule (47% to 57% of the mean size). Their spread doesn't show this error, and how it's shared among the steps is unknown.", "A random 162 steps were searched again on PET-MAD alone, about three times as hard and from another seed. In rev-vdW-DF2 its top was over 0.1 eV lower (about 14% of a typical barrier) in 24, and that much higher in 11. Only 10 of the lower ones were converged saddles that lead to the products, and those were at most 0.5 eV lower.", "As a test of the program alone, VASP made r²SCAN+rVV10 single points on the same structures for 1099 steps of smaller fragments without spin. Its barriers differed from our DFT code's by a mean 0.004 eV (0.6% of their mean size), and by at most 0.03."], "outcome": "The top is a saddle that was converged on DFT's forces, with a negative curvature along its mode. DFT relaxations from its two sides gave the structures before and after it. Those could stop at 0.05 eV/Å, so either may be a shelf and no true minimum.", "top_above_the_reactants_eV": {"rev-vdW-DF2": 0.82, "r²SCAN+rVV10": 0.96, "optB88-vdW": 0.82, "RPBE": 0.79, "range": "0.17 eV, 20% of their mean size (0.14 eV without RPBE)"}, "reaction_energy_eV": {"rev-vdW-DF2": 0.71, "r²SCAN+rVV10": 0.7, "optB88-vdW": 0.7, "RPBE": 0.69, "range": "0.02 eV, 3% of their mean size (0.01 eV without RPBE)", "signs": "agree"}, "rates": {"about": "By transition-state theory, at kT/h over the highest in free energy of the top and the two sides, with no tunnelling, diffusion or count of equivalent paths. Where two fragments meet, a constant is per site, and is to be multiplied by both coverages. The adsorbate's atoms vibrate harmonically on a rigid slab, with imaginary modes and those under 50 cm⁻¹ raised to that, which understates the entropy of what is loosely bound.", "°C": [200, 300, 400], "forward": {"rev-vdW-DF2_zero_point_change_to_the_top_eV": -0.03, "rev-vdW-DF2_prefactor_over_the_top_at_300_°C_per_s": "1.0e+13", "log10_rate_constant_per_s": {"rev-vdW-DF2": [4.5, 6.0, 7.1], "r²SCAN+rVV10": [3.1, 4.8, 6.1], "optB88-vdW": [4.5, 6.1, 7.1], "RPBE": [4.8, 6.3, 7.3], "range": [1.7, 1.5, 1.2], "range_without_RPBE": [1.4, 1.3, 1.0]}}, "backward": {"rev-vdW-DF2_zero_point_change_to_the_top_eV": -0.01, "rev-vdW-DF2_prefactor_over_the_top_at_300_°C_per_s": "5.1e+12", "log10_rate_constant_per_s": {"rev-vdW-DF2": [11.6, 11.8, 11.9], "r²SCAN+rVV10": [10.0, 10.5, 10.9], "optB88-vdW": [11.5, 11.7, 11.9], "RPBE": [11.7, 11.9, 12.1], "range": [1.7, 1.4, 1.2], "range_without_RPBE": [1.6, 1.3, 1.0]}}}, "in_rev-vdW-DF2": {"apart": {"Ti(C2H4)F3*": "Ti to 4 Al and 1 Ti; C to 1 Al (×2); F to 1 Al (×3)", "TiF3*": "Ti to 4 Al and 1 Ti; F to 1 Al (×3)", "C2H4*": "C to 1 Al (×2)"}, "along_the_path": {"before": {"eV_against_the_top_on_the_structures_mesh": -0.85, "parting_Ti1–C5_Å": 2.34, "bonded": "Ti to 4 Al and 1 Ti; C to 1 Al (×2); F to 1 Al (×3)"}, "top": {"eV_against_the_top_on_the_structures_mesh": 0.0, "parting_Ti1–C5_Å": 3.86, "bonded": "Ti to 4 Al and 1 Ti; C to 1 Al (×2); F to 1 Al (×3)"}, "after": {"eV_against_the_top_on_the_structures_mesh": -0.01, "parting_Ti1–C5_Å": 4.05, "bonded": "Ti to 4 Al and 1 Ti; C to 1 Al (×2); F to 1 Al (×3)"}}, "at_the_top": {"bonds_to_the_slab_Å": {"Ti1–Ti(s)": [2.58], "Ti1–Al(s)": [2.8, 2.85, 2.87, 2.98], "C2–Al(s)": [2.0], "C5–Al(s)": [2.04], "F8–Al(s)": [1.92], "F9–Al(s)": [1.92], "F10–Al(s)": [1.88]}, "own_bonds_Å": {"C2–C5": 1.53, "Ti1–F8": 1.98, "Ti1–F9": 1.96, "Ti1–F10": 1.99}, "bader_charge_e": "not given, as its basins were doubtful", "work_function_eV": {"clean": 4.3, "with_it": 4.34}, "d_band_centre_of_the_bonded_atoms_when_clean_eV": 1.23, "largest_move_of_a_slab_atom_Å": 0.38, "wavenumbers_cm-1": "54i 112 113 136 139 153 186 194 203 266 269 312 413 425 428 472 490 534 619 911 955 963 1089 1166 1366 1385 2731 2881 2905 2955", "structure_Å": "Ti1 0.00 0.00 1.32; C2 -3.50 2.34 2.00; H3 -4.14 2.90 2.71; H4 -3.25 1.37 2.47; C5 -2.25 3.12 1.58; H6 -2.56 4.16 1.27; H7 -1.47 3.29 2.35; F8 1.02 1.60 1.87; F9 -1.44 -1.24 1.81; F10 1.25 -1.47 1.82; Ti(s) -0.11 0.08 -1.26; Al(s) 1.29 2.25 0.08; Al(s) -1.55 -2.03 0.06; Al(s) -1.43 2.23 -0.06; Al(s) 1.33 -2.12 0.06; Al(s) -4.36 2.01 0.23"}}, "doubts": ["Some of these results are doubtful; see the notes after them."], "notes_on_the_results": {"doubts": ["TiF3* has a moment in r²SCAN+rVV10 that differs from rev-vdW-DF2's by over 2 μB, so that energy may include the slab's own magnetism."]}, "run_times": ["a search for a fragment's poses with the learned potential PET-MAD (94 atoms): 642 s on 16 vCPUs (AMD EPYC).", "a search for a step's saddles with the learned potential PET-MAD (94 atoms): 1,489 s on 16 vCPUs (AMD EPYC).", "rev-vdW-DF2 search for a saddle and its ends in our DFT code, with the learned potential PET-MAD choosing the steps (94 atoms): 338 s on 16 vCPUs (AMD EPYC).", "rev-vdW-DF2 relaxation of a slab in our DFT code (84 atoms): 22 s on 16 vCPUs (AMD EPYC).", "rev-vdW-DF2 single point on a slab in our DFT code, with a search for lower electronic states, 3 runs (84 to 94 atoms): 16 to 322 s each on 16 vCPUs (AMD EPYC, Intel Xeon).", "r²SCAN+rVV10 single point on a slab in our DFT code, with a search for lower electronic states, 2 runs (84 to 94 atoms): 87 to 202 s each on 16 vCPUs (AMD EPYC, Intel Xeon).", "optB88-vdW single point on a slab in our DFT code, with a search for lower electronic states, 2 runs (84 to 94 atoms): 23 to 52 s each on 16 vCPUs (AMD EPYC).", "RPBE single point on a slab in our DFT code, with a search for lower electronic states, 2 runs (84 to 94 atoms): 21 to 32 s each on 16 vCPUs (AMD EPYC).", "searches for saddles and their ends with a learned potential, and not DFT (94 atoms): 46 s on one shared H100.", "rev-vdW-DF2 force constants of an adsorbate by finite differences in our DFT code, 2 runs (94 atoms): 697 to 1,514 s each on 16 vCPUs (AMD EPYC, Intel Xeon)."]}